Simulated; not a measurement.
{"formula": "Cs2SrSnO4", "space_group": "I-4", "property": "effective masses", "method": {"name": "r²SCAN without spin–orbit coupling or phonons, as the bare bands' conductivity masses, averaged over each edge's carriers at 300 K", "program": "The DFT code and BoltzTraP2 26.3.1", "known_error": "We have no test on bands as narrow as its holes', whose masses depend strongly on the functional, and whose real carriers often hop as small polarons, while in our tests the electrons' masses of 12 semiconductors were 8% off HSE06's."}, "notes": ["A carrier's mass is the harmonic mean over directions.", "The distance to the next band is the least at one k-point, among the states within 0.1 eV of the edge.", "Spin–orbit coupling on its heavy atoms can change the masses markedly.", "The remaining notes are on the crystal's structure and ground state.", "The gap in r²SCAN is typically 20 to 30% too narrow, by our tests."], "structure": {"cell": {"a": 6.505, "c": 8.893}, "sites": [["Cs", "2a", 0, 0, 0], ["Cs", "2c", 0, 0.5, 0.25], ["Sr", "2b", 0, 0, 0.5], ["Sn", "2d", 0, 0.5, 0.75], ["O", "8g", 0.1382, 0.2847, 0.632]], "relaxed_in": "r²SCAN", "starting_structure": "a calculated one from the Alexandria database"}, "values": {"electron_mass_mₑ": 0.43, "electron_masses_by_direction_mₑ": {"in the ab plane": 0.44, "along c": 0.43}, "electron_density_of_states_mass_mₑ": 0.42, "effective_density_of_conduction_states_at_300_K_per_cm3": 6.9e+18, "conduction_bottom_at": "Γ", "distance_to_the_next_conduction_band_eV": 2.53, "hole_mass_mₑ": 5.1, "hole_masses_by_direction_mₑ": {"in the ab plane": 4.0, "along c": 12}, "hole_density_of_states_mass_mₑ": 8.0, "effective_density_of_valence_states_at_300_K_per_cm3": 5.7e+20, "valence_top_at": "Γ", "distance_to_the_next_valence_band_eV": 0.0}, "ground_state": {"method": "r²SCAN", "program": "dft", "energy_above_hull_meV_per_atom": 58, "magnetic_order": "none"}, "notes_on_the_results": {"notes": ["Two bands meet at the valence top, to within 5 meV."]}, "run_times": {"this_property": ["r²SCAN single point with band energies, 2 runs (8 atoms, 4×4×4 k-mesh): 11 s (bands at 3 k-points) and 32 s (bands at 52 k-points) on 4 vCPUs (Intel Xeon).", "r²SCAN single point with band energies, 4 runs (8 atoms, 4×4×4 k-mesh): from 5 s (bands at 158 k-points) to 24 s (bands at 320 k-points) on 16 vCPUs (Intel Xeon), summing to 61 s.", "BoltzTraP2, band interpolation and Boltzmann transport (8 atoms, 7 bands, 472 irreducible k-points): 25 s on 4 vCPUs (AMD EPYC).", "Together these used 21 vCPU-minutes."]}}